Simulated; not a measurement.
{"formula": "Bi2OS2", "space_group": "P4/nmm", "property": "point defect", "of": {"defect": "S on O's site"}, "method": {"name": "r²SCAN+rVV10 supercell at one k-point, searched from several starting structures in PBEsol, relaxed in VASP, given its energies by single points in our DFT code, corrected for its size, and set against HSE06's band edges", "program": "VASP 6.6.1 for the supercells' structures, with our DFT code for their energies, our DFT code for the band edges and the permittivity, and pydefect 0.10.1 for the correction", "known_error": "This sort of defect wasn't checked systematically, but donors' levels deeper than 0.1 eV were 0.4 eV from measured ones on average, and anion vacancies' 0.6 eV; formation energies were 0.5 eV off for Schottky and Frenkel pairs, nearly all in halides, and a like calculation of neutral oxygen vacancies was 0.8 eV off. All those tests but the oxygen vacancies' had VASP's energies for the supercells, and not our DFT code's. The cells weren't relaxed again in our DFT code, which would usually change the energies only slightly."}, "notes": ["Charges from +4 to −2 were calculated, in a supercell of 80 atoms whose images lie 11.2 Å apart. There, at one mean-value k-point, away from Γ, VASP relaxed 22 defect structures with PBEsol, and then, with r²SCAN+rVV10, the best at each charge that the defect held. A relaxation stops, often at its first step in the second functional, once it is predicted to gain under 4 meV more in the first or 8 meV in the second, and that gain is counted. One that runs out of steps may have up to 50 meV left. The size correction (after Kumagai and Oba) uses a static permittivity of 27 to over 200 by axis.", "The remaining notes are on the crystal's structure and ground state.", "The ground state's two gaps alone don't show whether spin–orbit coupling has inverted the bands.", "Without spin–orbit coupling, the gap in r²SCAN+rVV10 of a compound of Pb, Bi or Po can be far wider than the real one, as it is in PbTe and Bi₂Te₃.", "With spin–orbit coupling a gap in r²SCAN+rVV10 is usually too narrow, unless the bands are inverted, so it needn't be nearer the real one than the gap without."], "caution": "Some of these results are doubtful; see the notes after them.", "structure": {"origin_choice": 2, "cell": {"a": 3.948, "c": 13.913}, "sites": [["Bi", "2c", 0.25, 0.25, 0.0898], ["Bi", "2c", 0.25, 0.25, 0.6331], ["O", "2a", 0.75, 0.25, 0], ["S", "2c", 0.25, 0.25, 0.3924], ["S", "2c", 0.25, 0.25, 0.8129]], "relaxed_in": "r²SCAN+rVV10", "starting_structure": "a calculated one from the Materials Project"}, "values": {"host_band_gap_eV": 1.28, "stable_charges": [4, 0], "further_charges_may_be_stable": true, "transition_levels": [{"charges": "+4/0", "above_valence_band_eV": null, "below_conduction_band_eV": null}], "formation_energy_with_fermi_level_at_valence_band_top_eV": {"+4": null, "+2": null, "0": 1.42}, "formation_energy_with_fermi_level_in_mid_gap_eV": null, "growth_for_these_energies": {"favours_the_defect": "most", "chemical_potentials_from_elements_at_0_K_eV": {"S": -0.41, "O": -2.08}, "in_equilibrium_with": ["solid Bi₂S₃ from the Materials Project"]}, "opposite_growth": {"chemical_potentials_from_elements_at_0_K_eV": {"S": -0.48, "O": -2.1}, "in_equilibrium_with": ["solid Bi₂O₂S from the Materials Project"], "adds_to_formation_energy_eV": 0.05}}, "ground_state": {"method": "r²SCAN+rVV10", "program": "our DFT code", "energy_above_hull_meV_per_atom": 0, "magnetic_order": "none"}, "notes_on_the_results": {"notes": ["Aligned by the mean electrostatic potential, HSE06's valence-band top lies 0.19 eV below r²SCAN+rVV10's, and its conduction-band bottom 0.02 eV above r²SCAN+rVV10's, whose gap is 1.08 eV with the supercell's settings. These values leave out spin–orbit coupling, which narrows the ground state's gap by 0.59 eV. Unless it is said below, a deep level stays put while those edges move, so its depth changes by that edge's shift.", "The formation energies and levels are from single points in our DFT code with r²SCAN+rVV10, at the same k-point, on the structures that VASP relaxed: the perfect cell's and the defect's at charges of +4, +3, +2 and 0. The elements' energies are our DFT code's too, as the chemical potentials are. The structures, the spins and the orbitals that decide which states count are VASP's. So are r²SCAN's own gap and band edges above. Any other structure's energy is VASP's, plus the two codes' difference at the nearest of those charges.", "At a charge of 0, it has 4 Bi at 2.60 Å and 4 O at 2.87 Å, where O had 4 Bi at 2.34 Å and 4 O at 2.79 Å. At a charge of +4, it has 1 O at 1.61 Å and 1 S at 2.05 Å, where O had 4 Bi at 2.34 Å and 4 O at 2.79 Å, and lies 1.5 Å off the site, and one Bi atom has moved 0.9 Å away from the defect's site.", "At a charge of +2 it or the atoms near it can rearrange, but the best such structure that was found didn't come out stable: it has 1 S at 2.05 Å and 2 O at 2.75 Å, where O had 4 Bi at 2.34 Å and 4 O at 2.79 Å, and lies 1.2 Å off the site.", "O₂ is taken as no richer than at 1000 K and 1 bar, and all else is at 0 K. With the Fermi level near enough to the valence-band top its energy is below zero, so it would form until it had pushed the Fermi level back.", "No charge more positive than +4 was calculated, though it may reach one, so a level may be missing, and the formation energy too high. An electron that might trap itself beside it wasn't sought. Only the nearest neighbours are listed, so longer bonds may be left out.", "With two or more holes, this defect may have a lower structure than the search found, since the atoms around it can then bond or move in more ways than were tried. So the values that this is likeliest to change aren't given, and the others are for the structures that were found."]}, "run_times": {"this_property": ["Our DFT code, r²SCAN single point, 2 runs (10 atoms): 5 s (50 k-points) and 6 s (196 k-points) on 4 vCPUs.", "Our DFT code, r²SCAN single point with band energies, 7 runs (10 atoms): from 5 s (50 k-points, bands at 7 k-points) to 9 s (50 k-points, bands at 10 k-points) on 4 vCPUs, summing to 52 s.", "Our DFT code, HSE06 single point with band energies (10 atoms, 98 k-points, bands at 2 k-points): 31 s on 16 vCPUs (AMD EPYC).", "Our DFT code, r²SCAN DFPT Γ-point phonons, permittivity and Born charges with their ground state (10 atoms, 128 k-points, 672-point k-mesh for the field's response in a reduced basis): 4.5 min on 16 vCPUs (AMD EPYC).", "Our DFT code, r²SCAN DFPT Γ-point phonons with their ground state (10 atoms, 400 k-points): 4.0 min on 16 vCPUs (AMD EPYC).", "pydefect, finite-size charge corrections, 27 runs: 2 to 7 s each on 4 vCPUs, summing to 77 s.", "Our DFT code, r²SCAN+rVV10 single point, 4 runs (80 atoms, 1 k-point): from 5.6 min to 12 min (charged cell) on 4 vCPUs (Intel Xeon), summing to 36 min.", "Our DFT code, r²SCAN+rVV10 single point (80 atoms, 1 k-point, spin-polarised, charged cell): 2.7 min on 16 vCPUs (Intel Xeon).", "Our DFT code, r²SCAN+rVV10 single point with band energies (10 atoms, 128 k-points, bands at 4 k-points): 25 s on 4 vCPUs (Intel Xeon).", "Its runs, timed or not, include those on the perfect crystal, and any on an element, but not those behind its hull of competing phases."]}}